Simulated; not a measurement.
{"formula": "Ta5W4Rh", "space_group": "P4/mmm", "property": "optical response and colour of a metal", "method": {"name": "r²SCAN", "program": "dft", "known_error": "In our tests on 21 metals, its reflectance near 633 nm missed the measured one by 4 percentage points in the median, but by 19 to 28 in copper, TiN and AuAl₂, and in an earlier test by 38 in VN."}, "notes": ["The spectrum is that of independent particles, without local fields or spin–orbit coupling. The free electrons' damping isn't calculated, but taken as 0.1 eV. The transitions between bands are smeared by 0.1 eV, and their lifetimes, which would smooth peaks and dips, are left out.", "A reflectance is a flat surface's at normal incidence, and the colour is that of its mirror reflection in daylight. They and ε are means over polarisations. The film is free-standing and has that mean ε, and the sunlight is AM1.5G. The sphere is far smaller than the wavelength, and a value for a range is a mean over photon energy.", "The lowest plasmon is taken as the first energy at which ε₁ rises through zero with an ε₂ under 2, or under 5 if that zero is sharp. The strongest peak of energy loss can lie far higher. Over 8 eV ε₁ often grazes zero, so the plasmon can be many eV wide, and another zero could have counted. Its energy hasn't been tested against measurement."], "structure": {"cell": {"a": 3.224, "c": 16.013}, "sites": [["Ta", "1a", 0, 0, 0], ["Ta", "2g", 0, 0, 0.2024], ["Ta", "2g", 0, 0, 0.4004], ["W", "2h", 0.5, 0.5, 0.1006], ["W", "2h", 0.5, 0.5, 0.3037], ["Rh", "1d", 0.5, 0.5, 0.5]], "relaxed_in": "r²SCAN", "starting_structure": "a calculated one from the Alexandria database"}, "values": {"unscreened_plasma_energy_of_free_electrons_eV": 5.08, "least_unscreened_plasma_energy_over_polarisations_eV": 4.23, "polarisation_of_plasmon_and_onset": "across c", "lowest_plasmon_eV": 23.54, "interband_onset_eV": null, "reflectance_percent": {"450 nm": 50, "550 nm": 55, "633 nm": 60, "650 nm": 61}, "permittivity_at_633_nm": {"ε1": -5.6, "ε2": 21}, "interband_ε2": {"0.5 eV": 101, "0.75 eV": 73, "1 eV": 57, "1.25 eV": 44, "1.5 eV": 29, "2 eV": 20, "3 eV": 17, "5 eV": 19}, "plasmonic_quality_−ε1/ε2_at_633_nm": 0.26, "colour_CIELAB": {"L*": 79, "a*": 2, "b*": 5, "C*": 6}, "sunlight_absorbed_by_an_opaque_piece_percent": 36, "daylight_through_a_10_nm_film_percent": 23, "width_of_hyperbolic_range_eV": 0.0, "absorption_of_a_small_sphere_in_water_um2_per_um3": {"400 to 700 nm": 14, "700 to 1350 nm": 3.7}, "mean_interband_ε2_from_800_to_2500_nm": 57}, "ground_state": {"method": "r²SCAN", "program": "dft", "energy_above_hull_meV_per_atom": 28, "magnetic_order": "none"}, "notes_on_the_results": {"notes": ["The free electrons' plasma energy is 5.08 eV (5.4 across c and 4.2 along c). The plasmon is given for light polarised across c, where the crystal conducts best. That polarisation's ε₁ first rises through zero at 2.67 eV, but with an ε₂ of 17 that is too damped to count as a plasmon. The lowest zero that is sharp, or has little loss, is the plasmon at 23.54 eV.", "Up to 8 eV, the mean ε₂ of the transitions between bands has a local peak of 19 at 5.0 eV. For light polarised across c, the ε₂ of the transitions between bands is already over 1 at 0.3 eV, the lowest energy that is looked at, so no onset is given. A clear window, in which it stays under 1 just above the plasmon, is looked for only where the plasmon lies under 5 eV.", "The absorption of a small sphere of it in water has no strong, clear peak between 0.5 and 5 eV. The sphere's plasmon needs ε₁ near −3.5 and a small ε₂.", "From 2.37 eV to 2.67 eV, ε₁ is negative for one polarisation and positive for another. But to count as hyperbolic it has to be larger in size than ε₂ in both, and no such range is 0.05 eV wide. Within that stretch it comes nearest at 2.42 eV, where ε is −1.1 + 19i across c and 0.89 + 16i along c."]}, "run_times": {"this_property": ["r²SCAN single point with independent-particle optics (10 atoms, 392 k-points, 171 bands, k·p interpolation between the k-points): 2.2 min on 4 vCPUs (AMD EPYC)."]}}